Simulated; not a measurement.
{"title": "A matched pair for the selective deposition of Ru: RuO₄, with no inhibitor, on Ru(0001) and on SiO₂", "precursor": "RuO₄ [ruthenium tetroxide]", "co-reactant": "H₂ [hydrogen]", "series": ["Selective deposition: RuO₄ [ruthenium tetroxide], with no inhibitor, on two surfaces. The first is each member in turn, and the second is amorphous SiO₂ with 4.1 OH per nm²", "Selective deposition: each precursor, with no inhibitor, on two surfaces. The first is bare Ru(0001), and the second is amorphous SiO₂ with 4.1 OH per nm²", "Selective deposition: RuO₄ [ruthenium tetroxide], with no inhibitor, on two surfaces. The first is bare Ru(0001), and the second is each member in turn"], "method": "Plane-wave PAW DFT, on periodic slabs. Learned potentials quenched any glass and proposed the poses and paths, and r²SCAN+rVV10 refined the lowest, so it gives the structures, bond lengths and charges. The other functionals' energies are single points on those structures, with hybrids only where the slab has a gap. A lower pose or path may exist, and only a few sorts of first reaction were searched.", "known_errors": "Such calculations failed our test of whether they predict a measured selectivity. A kinetic rule, which we fixed beforehand, turned their energies into a call of growth on one surface, on the other, or with no selectivity. It was right for 22 of 50 published cases (44%), where always saying “no selectivity” is right for 25. Of the 25 selective cases it got 6 and had 3 backwards, and it called 9 of the other 25 selective. Where all the functionals agreed it was right for 19 of 38. On 24 further cases it got 11, as does that same guess. This tests the slabs, the energies and that rule together, and says nothing of any one energy's accuracy. The simpler comparisons of rates that are given here weren't tested themselves, and neither they nor the methods' agreement should be read as a forecast of whether or where a film grows. Each surface is one small, ideal patch, which is taken to stay as it is. A rate is that of the most reactive site that was found, however scarce, so a face with few such sites can seem as reactive as one with many. Steps, grain boundaries, dirt, later reactions, the precursor's decomposition in the gas and the growth of nuclei are left out, so a ratio of first steps' rates isn't a film's selectivity. This method's transition states missed our check against measurements: r²SCAN+rVV10 put 18 of 19, mostly of small molecules on silicon and metals, lower against the gas than experiments do, and was off by 0.38 eV on average (76% of their mean size, or 3.7 decades in a rate at 250 °C), and rev-vdW-DF2 by 0.30 eV (59%). A second check judged r²SCAN+rVV10's mean errors by pass marks that we fixed beforehand. Its measurements are mostly of small molecules, and its desorptions mostly of weakly bound ones, near 200 K. The 55 free-energy barriers to desorption from metals were 22% off, mostly too high, which passes, but is no better than guessing one value for all (rev-vdW-DF2 was 30% off, mostly too low, and misses). Without Au and Ag r²SCAN+rVV10's error is 32%, which would miss. The 31 on bare oxides and graphite were 18% off, which passes (rev-vdW-DF2 was 29% off, and misses). The 20 prefactors of desorption were 1.5 decades off, mostly too high, which only just passes, but is no better than guessing one value for all. The 16 free-energy barriers to a first reaction on metals were 26% off, mostly too low, which misses (rev-vdW-DF2 was 26% off, mostly too low, and misses). The 14 free-energy barriers to a layer's decomposition on metals were 51% off, mostly too high, which misses, and is no better than guessing one value for all (rev-vdW-DF2 was 50% off, and misses). The worst was four times too high, in a perfect layer that left its fragments no free site, and 3 more layers gave no value. The 10 chances that a precursor reacts at a collision were 4.2 decades off, too high in 8, which misses, and is no better than guessing one value for all (rev-vdW-DF2 was 4.0 decades off, too high in 8, and misses). About half of those references are our estimates from the dose that saturates a face, whereas the calculation is for its best site. The 12 chances that H₂ or CH₄ reacts at a collision with a metal were 1.6 decades off, too high in 12, which passes (rev-vdW-DF2 was 1.0 decades off, too high in 10, and passes). The 43 full layers' densities were 27% off, which misses. On metals the outcome was right for 42 of 43 molecules that react on heating, and 18 of 27 that leave whole, which misses. Another 5 of its slowest cases hadn't ended. No rate was checked for a precursor of Mo, Ru or Hf, on a native oxide, or for any precursor on a layer. The SiO₂ slab isn't in its lowest form. The values here count from the slab as it was prepared, unless they say otherwise.", "definitions": "Energies are electronic ones, in eV, with no zero-point term. A binding energy, a top and a reaction energy count from the surface and the molecule apart, and are negative where they lie lower. A reaction's top is its highest saddle, or what stands in for one, and its products may lie higher still. Its barrier is that top above the whole molecule's bound state, as it's given. No barrier was searched between that state and the gas or a path's start, so the desorption barrier is taken as the binding's size. A reaction's values are those of the site where its path was followed, and its product may lie lower at another. A table of the fastest reaction's rates takes each method's own fastest at each temperature. A star marks what is bound to the surface, and ·H a molecule or ligand that has taken up a hydrogen.", "rates": {"about": "Rates are by transition-state theory, from each named method's energies on r²SCAN+rVV10's structures, with a value for each temperature. The spread is the range of the methods' logarithms. rev-vdW-DF2 and optB88-vdW are close kin, so their agreement shows little. Gases are ideal, with their translation, rigid rotation, symmetry number and spin. Calculated vibrations are r²SCAN+rVV10's harmonic ones, of the whole molecule and of the surface's light atoms that it engages. A small imaginary one counts as real, and any under 50 cm⁻¹ is raised to that. Every site is taken to cover 0.2 nm², to match the calculated one, to ignore its neighbours and to trap each molecule that strikes it while it's empty. Desorption follows from that by detailed balance. “At once” marks a constant over kT/h, about 10¹³ s⁻¹, where this theory fails and no spread is given. A reaction's rate is how fast an unreacted site is converted for good, if that were its only reaction. A product can fall back until its by-product leaves, or until a further step uses it up, which is assumed to take a second. Only the time that a site spends unreacted is counted, so a rate can exceed that step's. An H atom that splits off an arriving molecule on a metal is assumed not to return. The rate includes the wait for a molecule, so it can't exceed the collisions, and methods that all reach that limit may still differ on the barrier. Tunnelling, other conformers and a weakly bound molecule's free gliding are left out, so the spread isn't the whole error. These are single steps on an ideal face, and not rates of growth.", "celsius": [150, 250, 350], "pressures_Pa": {"precursor": 10, "co-reactant": 100}}, "surfaces": {"Ru(0001)": {"is": "bare Ru(0001)", "work_function_eV": {"r²SCAN+rVV10": 5.15}}, "SiO₂": {"is": "amorphous SiO₂ with 4.1 OH per nm²", "note": "This is one patch of 1.5 nm² of one glass, whose sites differ from each other and from other patches'. It has strained small rings, and hollows about 5 Å deep.", "slab's_band_edges_from_the_vacuum_eV": {"r²SCAN+rVV10": {"highest_filled": -8.15, "lowest_empty": -1.93}, "HSE06-D3(BJ)": {"highest_filled": -9.09, "lowest_empty": -1.75}}}}, "precursor_on_the_clean_surfaces": {"Ru(0001)": {"cell": "1.01 nm², 64 atoms before the gas, 3×3 k-points and 540 eV", "doubts": ["Some of these results are doubtful; see the notes after them."], "whole_molecule": {"held_by": "9 bonds between its O and the face's Ru and 1 bond between its Ru and the face's Ru", "shortest_distances_Å": {"its O to the face's Ru": 2.13, "its Ru to the face's Ru": 2.78}, "its_most_stretched_bond": "Ru–O, by 17%", "bader_charge_of_the_bound_molecule_e": -1.9, "binding_energy_eV": {"r²SCAN+rVV10": -4.76, "rev-vdW-DF2": -4.09, "optB88-vdW": -4.15, "spread": "0.67 eV (14%)"}, "vibrations": "calculated", "desorption": {"log10_prefactor_per_second_at_250_C": 16.8, "log10_rate_constant_per_second": {"r²SCAN+rVV10": [-39.2, -28.5, -21.2], "rev-vdW-DF2": [-31.1, -21.9, -15.7], "optB88-vdW": [-31.9, -22.5, -16.2], "spread": [8.1, 6.6, 5.5]}}}, "fastest_reaction_by_r²SCAN+rVV10_at_250_C": {"equation": "RuO₄ → RuO₃* + O*", "doubts": ["Some of these results are doubtful; see the notes after them."], "sort": "scission of its Ru–O bond", "lengths_at_its_top_Å": {"Ru–O, parting": 2.31}, "bader_charge_of_the_gas's_atoms_at_its_end_e": -2.4, "barrier_eV": "Its top lies below the bound state that is given.", "top_eV": {"r²SCAN+rVV10": -5.26, "rev-vdW-DF2": -4.54, "optB88-vdW": -4.56, "spread": "0.72 eV (14%)"}, "reaction_energy_eV": {"r²SCAN+rVV10": -5.64, "rev-vdW-DF2": -4.83, "optB88-vdW": -4.86, "spread": "0.81 eV (14%)"}, "vibrations": "calculated", "notes_on_the_results": {"doubts": ["One of its bonds parts where no saddle was located, so its saddle is that of another stage.", "Its reaction energy is that of a lower form of the product, to which no way was calculated."]}}, "log10_rate_of_the_fastest_reaction_per_site_per_second": {"r²SCAN+rVV10": [4.3, 4.3, 4.2], "rev-vdW-DF2": [4.3, 4.3, 4.2], "optB88-vdW": [4.3, 4.3, 4.2], "spread": [0.0, 0.0, 0.0]}, "notes_on_the_results": {"doubts": ["The search for poses also met a reacted state (RuO₄ → RuO₂* + O* + O*) at about -6.7 eV in r²SCAN+rVV10, below the bound molecule and every product on the surface that is given. No path to it is given, so the molecule may be held more firmly than these values and rates suggest.", "One of its paths starts from a minimum at about -5.3 eV in r²SCAN+rVV10, which lies below the bound molecule but wasn't counted as whole. A molecule that settles there is held more firmly, and may face higher barriers, than is given."]}}, "SiO₂": {"cell": "1.45 nm², 101 atoms before the gas, 1×1 k-points and 540 eV", "whole_molecule": {"held_by": "no bond or hydrogen bond, going by distances", "shortest_distances_Å": {"its Ru to the face's O": 3.24}, "bader_charge_of_the_bound_molecule_e": -0.02, "binding_energy_eV": {"r²SCAN+rVV10": -0.64, "rev-vdW-DF2": -0.49, "optB88-vdW": -0.7, "HSE06-D3(BJ)": -0.7, "ωB97M-V": -0.62, "spread": "0.21 eV (33%)"}, "vibrations": "calculated", "desorption": {"log10_prefactor_per_second_at_250_C": 15.2, "log10_rate_constant_per_second": {"r²SCAN+rVV10": [8.9, 10.1, 10.9], "rev-vdW-DF2": [10.6, 11.5, 12.1], "optB88-vdW": [8.2, 9.5, 10.4], "HSE06-D3(BJ)": [8.2, 9.6, 10.5], "ωB97M-V": [9.1, 10.3, 11.1], "spread": [2.4, 2.0, 1.7]}}}, "fastest_reaction_by_r²SCAN+rVV10_at_250_C": {"equation": "O–H* + RuO₄ → O–RuO₃(OH)*", "doubts": ["Some of these results are doubtful; see the notes after them."], "sort": "addition of the face's O–H to its oxo ligand", "lengths_at_its_top_Å": {"O–H, parting": 1.39, "H–O, forming": 1.07, "Ru–O, forming": 2.22}, "bader_charge_of_the_gas's_atoms_at_its_end_e": -0.1, "barrier_eV": {"r²SCAN+rVV10": 1.28, "rev-vdW-DF2": 1.2, "optB88-vdW": 1.24, "HSE06-D3(BJ)": 1.5, "ωB97M-V": 1.59, "spread": "0.39 eV (30%)"}, "top_eV": {"r²SCAN+rVV10": 0.64, "rev-vdW-DF2": 0.71, "optB88-vdW": 0.53, "HSE06-D3(BJ)": 0.81, "ωB97M-V": 0.97, "spread": "0.44 eV (69%)"}, "reaction_energy_eV": {"r²SCAN+rVV10": 0.51, "rev-vdW-DF2": 0.62, "optB88-vdW": 0.41, "HSE06-D3(BJ)": 0.64, "ωB97M-V": 0.67, "spread": "0.26 eV (51%)"}, "vibrations": "calculated", "log10_prefactor_per_second_at_250_C": 11.0, "notes_on_the_results": {"doubts": ["By r²SCAN+rVV10 at 250 °C its product mostly falls back, so its rate rests on the assumed further step, and would be higher if that is quicker."]}}, "log10_rate_of_the_fastest_reaction_per_site_per_second": {"r²SCAN+rVV10": [-19.1, -17.8, -16.9], "rev-vdW-DF2": [-20.4, -18.8, -17.7], "optB88-vdW": [-17.9, -16.8, -16.0], "HSE06-D3(BJ)": [-20.7, -19.1, -17.9], "ωB97M-V": [-21.1, -19.4, -18.2], "spread": [3.2, 2.6, 2.2]}}}, "co_reactant_on_the_clean_surface": {"Ru(0001)": {"cell": "1.01 nm², 64 atoms before the gas, 3×3 k-points and 510 eV", "doubts": ["Some of these results are doubtful; see the notes after them."], "whole_molecule": {"held_by": "2 bonds between its H and the face's Ru", "shortest_distances_Å": {"its H to the face's Ru": 1.7}, "its_most_stretched_bond": "H–H, by 28%", "bader_charge_of_the_bound_molecule_e": -0.07, "binding_energy_eV": {"r²SCAN+rVV10": -0.68, "rev-vdW-DF2": -0.51, "optB88-vdW": -0.43, "spread": "0.25 eV (37%)"}, "vibrations": "calculated", "desorption": {"log10_prefactor_per_second_at_250_C": 14.7, "log10_rate_constant_per_second": {"r²SCAN+rVV10": [7.1, 8.5, 9.5], "rev-vdW-DF2": [9.1, 10.2, 10.9], "optB88-vdW": [10.1, 11.0, 11.6], "spread": [3.0, 2.5, 2.1]}}}, "fastest_reaction_by_r²SCAN+rVV10_at_250_C": {"equation": "H₂ → H* + H*", "doubts": ["Some of these results are doubtful; see the notes after them."], "sort": "scission of its H–H bond", "lengths_at_its_top_Å": {"H–H, parting": 1.17}, "bader_charge_of_the_gas's_atoms_at_its_end_e": -0.56, "barrier_eV": {"r²SCAN+rVV10": 0.02, "rev-vdW-DF2": 0.03, "optB88-vdW": 0.04, "spread": "0.02 eV"}, "top_eV": {"r²SCAN+rVV10": -0.66, "rev-vdW-DF2": -0.48, "optB88-vdW": -0.38, "spread": "0.28 eV (42%)"}, "reaction_energy_eV": {"r²SCAN+rVV10": -1.38, "rev-vdW-DF2": -1.17, "optB88-vdW": -1.04, "spread": "0.34 eV (25%)"}, "vibrations": "calculated", "notes_on_the_results": {"doubts": ["By r²SCAN+rVV10 at 250 °C its H could return within a second, so its rate holds only if that H is carried off."]}}, "log10_rate_of_the_fastest_reaction_per_site_per_second": {"r²SCAN+rVV10": [6.3, 6.2, 6.2], "rev-vdW-DF2": [6.3, 6.2, 6.2], "optB88-vdW": [6.3, 6.2, 6.2], "spread": [0.0, 0.0, 0.0]}, "notes_on_the_results": {"doubts": ["The bound molecule has a bond far longer than in the gas (H–H, by 28%), so it's only loosely called whole."]}}}, "comparison": {"about": "These are calculated steps on ideal slabs, and no forecast of whether or where a film grows, even where the methods agree. A rule that we built on such steps called 22 of 50 published cases of selective deposition rightly (44%), where always saying “no selectivity” gets 25. What follows comes from the same states as the rates above. The precursor's uptake is how often an empty site gains it for at least a second. Where the bound molecule stays that long, every collision is assumed to count, less any that a calculated saddle before that state turns back. Otherwise it's the collisions times the chance of its likeliest reaction that leaves its central atom there. It has a range where a product can fall back or carry that atom off, or where the whole molecule, if it ignored its neighbours, would fill most sites but leaves within a second, as the further step that uses that state up takes a second or no time. Where r²SCAN+rVV10 has a by-product leave within that second, its calculated exit is the further step, and gives no range.", "log10_of_the_precursor's_uptake_on_Ru(0001)_over_that_on_SiO₂": {"r²SCAN+rVV10": ["11.3 to 23.4", "10.0 to 22.0", "9.1 to 21.1"], "rev-vdW-DF2": ["12.2 to 24.7", "10.7 to 23.1", "9.6 to 21.9"], "optB88-vdW": ["10.1 to 22.2", "9.0 to 21.1", "8.2 to 20.3"], "spread": [2.5, 2.0, 1.6]}, "at_250_C": "By r²SCAN+rVV10, on Ru(0001) the precursor binds by 4.8 eV and stays, and is assumed to be taken up at every collision, which is an upper limit, as any barrier on its way in is left out. On SiO₂ the precursor is taken up by reacting (O–H* + RuO₄ → O–RuO₃(OH)*), at under 10^-10 s⁻¹, or at about 10^-6 s⁻¹ if that product, which can fall back, is used up at once. Its calculated uptake is at least tenfold faster on Ru(0001) by all 3 methods."}}